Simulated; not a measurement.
{"formula": "SnTe2", "space_group": "P-3m1", "property": "Mössbauer parameters", "of": {"nucleus": "119Sn"}, "method": {"name": "r²SCAN+rVV10", "program": "dft", "known_error": "In our tests its isomer shifts missed 27 measured ones by 0.12 mm/s on average, and its splittings were typically a quarter off, and too large for tin(II)."}, "notes": ["The parameters are for atoms at rest. Velocities are for the γ ray of 23.87 keV. The splitting has the sign of eQVzz, for the excited level's tabulated quadrupole moment Q of −132 mb (Stone, IAEA, INDC(NDS)-0833, 2021).", "The isomer shift is against CaSnO₃ or SnO₂, from the density at the nucleus by a straight line that is fitted to the measured shifts of 27 sites. How well it ranks similar crystals hasn't been tested.", "Spin–orbit coupling is left out, which can move the gradients at and beside Sn and Te. In our tests it moved some heavy elements' by next to nothing, and Bi's in Bi₂Se₃ by over half."], "caution": "The crystal's structure or ground state is in some doubt; see the notes after the results.", "values": {"sites": {"Sn": {"isomer_shift_mm_per_s": 1.81, "quadrupole_splitting_mm_per_s": -0.07, "Vzz_1e21_V_per_m2": 0.9, "asymmetry": 0, "Vzz_axis": "along c"}}}, "structure": {"cell": {"a": 4.14, "c": 6.513}, "sites": [["Sn", "1a", 0, 0, 0], ["Te", "2d", "1/3", "2/3", 0.2678]], "relaxed_in": "r²SCAN+rVV10", "starting_structure": "a calculated one from the Alexandria database"}, "ground_state": {"method": "r²SCAN+rVV10", "program": "dft", "energy_above_hull_meV_per_atom": 50, "magnetic_order": "none"}, "notes_on_the_results": {"notes": ["By Löwdin's projections, Sn's valence shell holds 1.43 s and 2.30 p electrons, of which the p orbital along the axis of Vzz holds 0.76 electrons, and the two across it 0.77 each on average. These counts move charge from anions to cations, so they compare only between sites with like neighbours, and to about 0.03 electron. In our tests an imbalance of under 0.2 electron followed the gradient poorly. In a few test crystals an s electron was worth about +3.6 mm/s of shift, and a p electron −0.4.", "The remaining notes are on the crystal's structure and ground state.", "The crystal's relaxation moved far from the starting structure.", "Another structure of this formula, one built by analogy with a form of SnS₂, in space group P6_3mc, lies 8 meV per atom below the crystal."]}, "run_times": {"this_property": ["r²SCAN+rVV10 single point with electric field gradients, 2 runs (3 atoms): 7 s (5,200 k-points) and 12 s (12,348 k-points) on 16 vCPUs (AMD EPYC).", "r²SCAN+rVV10 single point (3 atoms, 2,916 k-points): 18 s on 4 vCPUs (AMD EPYC).", "Together these used 6.3 vCPU-minutes."]}}